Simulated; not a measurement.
{"formula": "Mg2ScNbO6", "space_group": "R3", "property": "Bader charges", "method": {"name": "r²SCAN, with Bader's analysis of the density", "program": "our DFT code", "known_error": "In our tests on over 100 crystals, our DFT code's and VASP's mean charges of an element differed by 0.01 e in the median, and by about 0.3 e at most, in perchlorates, where our DFT code's match a calculation with all the electrons."}, "notes": ["Sites are numbered by element in the order of the structure's list, and are given only where an element's atoms differ by 0.05 e or more.", "A Bader charge is not an oxidation state: in a salt it's usually smaller, and in an alloy it also counts how the atoms share the space.", "Our own script averages the atoms' charges, and gives any maximum of the density on a bond between two like atoms of a non-metal or metalloid to those atoms.", "The remaining notes are on the crystal's structure and ground state.", "In a wide-gap oxide of Ti, V, Nb, Ta, Mo or W, the gap in r²SCAN is typically 0 to 15% below the measured edge of absorption, by our tests."], "values": {"mean_charges_e": {"Mg": 1.76, "Sc": 2.11, "Nb": 2.87, "O": -1.42}, "charges_of_unlike_sites_e": {"O1": -1.39, "O2": -1.45}, "mean_basin_volumes_Å3": {"Mg": 4.7, "Sc": 8.5, "Nb": 9.0, "O": 13.8}}, "structure": {"cell": {"a": 5.201, "c": 14.048}, "sites": [["Mg", "3a", 0, 0, 0], ["Mg", "3a", 0, 0, 0.4969], ["Sc", "3a", 0, 0, 0.7118], ["Nb", "3a", 0, 0, 0.2074], ["O", "9b", 0.0324, 0.3447, 0.2696], ["O", "9b", 0.0401, 0.6702, 0.7735]], "relaxed_in": "r²SCAN", "starting_structure": "a calculated one from the Alexandria database"}, "ground_state": {"method": "r²SCAN", "program": "our DFT code", "energy_above_hull_meV_per_atom": 21, "magnetic_order": "none"}, "run_times": {"this_property": ["Our DFT code, r²SCAN single point with Bader charges (10 atoms, 7×7×7 k-mesh): 14 s on 4 vCPUs (AMD EPYC)."]}}